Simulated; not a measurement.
{"material": "Au₅Sn on H-terminated diamond(110)", "family": "contacts to diamond", "design": {"semiconductor": "diamond", "face": "(110)", "contact": "Au5Sn", "termination": "H"}, "name": "Au₅Sn on H-terminated diamond(110)", "semiconductor": "diamond", "semiconductor_face": "(110)", "contact": "Au5Sn", "contact_structure": "relaxed from COD 1510571", "contact_space_group": "R32", "spin": "none, so any magnetic order is left out", "terminating_element": "H", "segregated_element": null, "method": "Periodic cells of alternating semiconductor and contact, each with two interfaces and its own orientation of the contact, which takes the strain. The learned potential PET-MAD chose each cell's endings and arrangement. Our DFT code then relaxed all but the semiconductor's middle in r²SCAN (PAW, 480 eV). A barrier joins r²SCAN's Fermi level to the bulk's HSE06 band edges through the electrostatic potential in that middle, with spin–orbit coupling in the valence edge. It and the interface energy are means of the cell's two interfaces. The interface energy is against the bulk semiconductor and the strained contact, whose strain energy is the learned potential's, at the chemical potentials given, which are in the middle of any range that is left free, and against the pure element for any added atoms. That with no reservoir has each cell at the potentials that favour it least, of those that the two crystals allow. A relaxation has settled once its forces are under 0.12 eV/Å and the next step promises under 0.03 eV, or once they are under 0.35 eV/Å and two steps have gained under 0.03 eV.", "check_against_measurements": {"summary": "This method failed its comparison with measurements on such contacts. Against published hole barriers of 38 contacts on bare or terminated diamond, it was 0.62 eV off (root mean square), and 0.31 eV too high on average. The difference between two contacts or terminations was 0.66 eV off, which ties with the 0.67 eV of predicting none. Compounds and interface energies are unchecked. That comparison came before terminated faces were made to keep their order, and a rerun of most of those cases was no better. The calculated gap is 5.30 eV, against a measured 5.47 (as quoted by Baumann and Nemanich, Journal of Applied Physics 83, 2072, 1998). So these values are this method's, and aren't known to be a real contact's.", "properties": {}}, "notes": ["the interface energy includes the added atoms' binding, against their own gas or crystal, so it can be negative", "every interface is clean and at 0 K; the search lets the outer 3 to 4 Å of each crystal mix, which for a reactive metal can take up most or all of the contact, as that may be only 11 Å thick", "the search is short and can miss the lowest arrangement, and the barriers have no image lowering or band bending", "the k-mesh is shifted to leave out the zone's centre, so states at a band's very edge aren't sampled; a negative barrier means that the Fermi level lies in the band, and its size is rough", "VASP supplied the band edges' small steps from the k-mesh to the true extrema, and the spin–orbit shift", "each face has one terminating atom for each of its outer atoms, and the search favoured arrangements that keep that layer on it under the contact"], "caution": "Some of these results are doubtful; see the notes after them.", "electron_barrier_eV": 4.92, "hole_barrier_eV": 0.38, "hse06_band_gap_eV": 5.3, "interface_energy_J_per_m2": -0.5, "interface_energy_with_no_reservoir_J_per_m2": -0.48, "values_are": "means over the cells", "cells_without_a_result": 0, "barrier_standard_error_eV": 0.1, "barrier_standard_error_is": "from the 0.14 eV by which such a contact's cells usually scatter", "chemical_potentials_against_the_elements_eV": {"C": 0.0, "Au": -0.02, "Sn": -0.09}, "cells": [{"contact_face": "(10-11)", "contact_strains_percent": [5.3, -1.8], "area_angstrom2": 53.8, "formula": "C168H24Au30Sn8", "electron_barrier_eV": 4.89, "hole_barrier_eV": 0.41, "interface_energy_J_per_m2": -0.44, "k_mesh": [6, 4, 1], "largest_force_eV_per_angstrom": 0.194, "relaxation_settled": true, "thickest_mixed_layer_angstrom": 0.0, "contact_atoms": 38, "contact_atoms_over_3.6_angstrom_from_the_semiconductors": 38, "structure_from_the_learned_potential": {"lattice_angstrom": [[5.035, 0.0, 0.0], [0.0, 10.682, 0.0], [1.08, 1.693, 36.558]], "species": ["Au", "Au", "Au", "Au", "Au", "Au", "Au", "Au", "Sn", "Sn", "H", "H", "H", "H", "H", "H", "H", "H", "H", "H", "H", "H", "C", "C", "C", "C", "C", "C", "C", "C", "C", "C", "C", "C", "C", "C", "C", "C", "C", "C", "C", "C", "C", "C", "C", "C", "C", "C", "C", "C", "C", "C", "C", "C", "C", "C", "C", "C", "C", "C", "C", "C", "C", "C", "C", "C", "C", "C", "C", "C", "C", "C", "C", "C", "C", "C", "C", "C", "C", "C", "C", "C", "C", "C", "C", "C", "C", "C", "C", "C", "C", "C", "C", "C", "C", "C", "C", "C", "C", "C", "C", "C", "C", "C", "C", "C", "C", "C", "C", "C", "C", "C", "C", "C", "C", "C", "C", "C", "C", "C", "C", "C", "C", "C", "C", "C", "C", "C", "C", "C", "C", "C", "C", "C", "C", "C", "C", "C", "C", "C", "C", "C", "C", "C", "C", "C", "C", "C", "C", "C", "C", "C", "C", "C", "C", "C", "C", "C", "C", "C", "C", "C", "C", "C", "C", "C", "C", "C", "C", "C", "C", "C", "C", "C", "C", "C", "C", "C", "C", "C", "C", "C", "C", "C", "C", "C", "C", "C", "C", "C", "H", "H", "H", "H", "H", "H", "H", "H", "H", "H", "H", "H", "Sn", "Sn", "Au", "Au", "Au", "Au", "Au", "Au", "Au", "Au", "Au", "Au", "Sn", "Sn", "Au", "Au", "Au", "Au", "Au", "Au", "Au", "Au", "Au", "Au", "Sn", "Sn", "Au", "Au"], "cartesian_positions_angstrom": [[4.772, 1.614, -14.937], [2.306, 6.548, -14.724], [3.007, 3.727, -13.876], [0.175, 10.045, -13.288], [2.552, 0.947, -13.023], [0.145, 7.358, -12.887], [2.656, 8.768, -12.937], [0.412, 4.597, -12.583], [0.056, 1.941, -12.118], [2.869, 5.951, -12.021], [2.527, 2.991, -9.068], [1.271, 8.585, -9.064], [3.778, 8.584, -9.068], [5.04, 6.557, -9.062], [1.269, 5.018, -9.058], [0.012, 2.988, -9.061], [3.795, 5.022, -9.056], [2.524, 6.549, -9.06], [2.529, 10.098, -9.065], [5.044, 10.113, -9.063], [1.277, 1.478, -9.061], [3.784, 1.474, -9.057], [1.267, 7.994, -8.145], [2.53, 3.578, -8.147], [3.78, 7.997, -8.147], [5.041, 7.147, -8.142], [3.791, 4.429, -8.138], [1.27, 4.429, -8.139], [0.013, 3.577, -8.142], [2.525, 0.016, -8.152], [2.524, 7.142, -8.143], [0.009, 0.026, -8.147], [3.781, 0.869, -8.148], [1.271, 0.873, -8.152], [2.525, 2.662, -6.921], [1.259, 8.909, -6.917], [0.006, 2.664, -6.916], [5.043, 6.229, -6.915], [3.783, 5.349, -6.914], [1.267, 5.346, -6.912], [0.001, 9.793, -6.922], [3.781, 8.904, -6.915], [1.265, 1.782, -6.924], [3.784, 1.78, -6.921], [2.522, 9.79, -6.919], [2.524, 6.231, -6.914], [1.267, 4.448, -5.656], [3.781, 4.446, -5.662], [2.523, 3.554, -5.662], [1.264, 0.892, -5.663], [5.041, 10.687, -5.661], [0.007, 3.559, -5.658], [2.524, 0.006, -5.66], [3.783, 0.892, -5.657], [0.005, 7.123, -5.656], [1.261, 8.014, -5.659], [2.52, 7.126, -5.655], [3.781, 8.011, -5.655], [1.263, 5.342, -4.402], [3.782, 5.337, -4.405], [1.266, 1.776, -4.401], [5.042, 9.796, -4.403], [2.524, 9.794, -4.405], [2.522, 2.669, -4.402], [3.781, 1.781, -4.399], [0.003, 6.229, -4.402], [0.007, 2.666, -4.402], [3.784, 8.904, -4.4], [1.264, 8.904, -4.401], [2.524, 6.229, -4.4], [0.0, 7.121, -3.147], [3.777, 4.451, -3.147], [0.0, 0.0, -3.147], [3.777, 8.011, -3.147], [0.0, 3.561, -3.147], [3.777, 0.89, -3.147], [2.518, 7.121, -3.147], [1.259, 4.451, -3.147], [2.518, 0.0, -3.147], [1.259, 8.011, -3.147], [2.518, 3.561, -3.147], [1.259, 0.89, -3.147], [1.259, 8.902, -1.888], [0.0, 6.231, -1.888], [1.259, 1.78, -1.888], [0.0, 9.792, -1.888], [1.259, 5.341, -1.888], [0.0, 2.67, -1.888], [3.777, 8.902, -1.888], [2.518, 6.231, -1.888], [3.777, 1.78, -1.888], [2.518, 9.792, -1.888], [3.777, 5.341, -1.888], [2.518, 2.67, -1.888], [2.518, 0.0, -0.629], [1.259, 8.011, -0.629], [2.518, 3.561, -0.629], [1.259, 0.89, -0.629], [2.518, 7.121, -0.629], [1.259, 4.451, -0.629], [0.0, 0.0, -0.629], [3.777, 8.011, -0.629], [0.0, 3.561, -0.629], [3.777, 0.89, -0.629], [0.0, 7.121, -0.629], [3.777, 4.451, -0.629], [3.777, 1.78, 0.629], [2.518, 9.792, 0.629], [3.777, 5.341, 0.629], [2.518, 2.67, 0.629], [3.777, 8.902, 0.629], [2.518, 6.231, 0.629], [1.259, 1.78, 0.629], [0.0, 9.792, 0.629], [1.259, 5.341, 0.629], [0.0, 2.67, 0.629], [1.259, 8.902, 0.629], [0.0, 6.231, 0.629], [0.0, 3.561, 1.888], [3.777, 0.89, 1.888], [0.0, 7.121, 1.888], [3.777, 4.451, 1.888], [0.0, 0.0, 1.888], [3.777, 8.011, 1.888], [2.518, 3.561, 1.888], [1.259, 0.89, 1.888], [2.518, 7.121, 1.888], [1.259, 4.451, 1.888], [2.518, 0.0, 1.888], [1.259, 8.011, 1.888], [1.259, 5.341, 3.147], [0.0, 2.67, 3.147], [1.259, 8.902, 3.147], [0.0, 6.231, 3.147], [1.259, 1.78, 3.147], [0.0, 9.792, 3.147], [3.777, 5.341, 3.147], [2.518, 2.67, 3.147], [3.777, 8.902, 3.147], [2.518, 6.231, 3.147], [3.777, 1.78, 3.147], [2.518, 9.792, 3.147], [1.258, 0.888, 4.399], [5.039, 7.119, 4.404], [3.78, 8.009, 4.405], [2.52, 7.119, 4.402], [1.262, 8.011, 4.402], [1.26, 4.447, 4.402], [5.036, 3.556, 4.406], [2.517, 0.0, 4.403], [2.52, 3.556, 4.402], [3.778, 4.451, 4.401], [-0.001, -0.001, 4.401], [3.776, 0.89, 4.402], [5.039, 6.228, 5.662], [1.26, 1.778, 5.658], [3.779, 8.901, 5.663], [1.262, 5.338, 5.662], [2.522, 6.228, 5.66], [3.78, 5.339, 5.662], [1.261, 8.9, 5.661], [5.039, 9.792, 5.661], [0.001, 2.668, 5.664], [2.519, 9.792, 5.66], [3.778, 1.78, 5.661], [2.519, 2.667, 5.66], [2.523, 0.004, 6.922], [1.263, 0.887, 6.922], [0.002, 7.121, 6.924], [2.518, 7.124, 6.92], [1.264, 4.443, 6.923], [3.778, 8.007, 6.923], [0.001, 3.56, 6.925], [2.523, 3.561, 6.919], [3.784, 0.887, 6.924], [5.042, 0.002, 6.924], [3.779, 4.448, 6.923], [1.26, 8.007, 6.918], [1.262, 5.358, 8.147], [2.523, 2.649, 8.15], [1.266, 1.797, 8.153], [0.008, 2.648, 8.156], [3.781, 5.36, 8.151], [5.039, 6.211, 8.156], [2.524, 9.772, 8.153], [3.783, 1.797, 8.155], [3.782, 8.922, 8.154], [2.521, 6.21, 8.146], [5.04, 9.77, 8.153], [1.264, 8.917, 8.152], [1.269, 1.199, 9.065], [2.517, 3.249, 9.061], [-0.004, 6.81, 9.068], [3.783, 4.768, 9.067], [1.26, 4.757, 9.06], [0.012, 3.241, 9.074], [2.521, 6.806, 9.061], [2.525, 10.366, 9.069], [3.782, 8.334, 9.073], [3.79, 1.201, 9.07], [1.266, 8.329, 9.072], [-0.005, 10.361, 9.07], [2.541, 4.947, 12.079], [0.316, 1.069, 12.218], [-0.099, 3.701, 12.901], [3.098, 7.698, 13.133], [0.532, 9.088, 13.162], [3.081, 10.472, 13.277], [2.405, 2.529, 13.572], [0.546, 6.374, 13.394], [3.26, 5.406, 14.833], [0.829, 0.532, 15.006], [1.709, 8.074, 15.627], [4.344, 2.79, 15.657], [3.4, 10.404, 16.264], [0.82, 5.217, 16.182], [4.228, 7.534, 16.931], [1.836, 2.238, 16.995], [3.309, 4.705, 17.639], [0.857, 9.913, 17.701], [1.737, 7.162, 18.385], [4.358, 1.672, 18.332], [0.791, 4.243, 18.911], [3.383, 9.506, 19.161], [4.257, 6.602, 19.735], [1.821, 1.198, 19.771], [0.876, 9.069, 20.636], [3.316, 3.666, 20.345], [1.672, 6.041, 21.104], [4.338, 0.83, 21.073]]}, "structure_relaxed_in_r2scan": {"lattice_angstrom": [[5.035, 0.0, 0.0], [0.0, 10.682, 0.0], [0.977, 1.577, 36.115]], "species": ["Au", "Au", "Au", "Au", "Au", "Au", "Au", "Au", "Sn", "Sn", "H", "H", "H", "H", "H", "H", "H", "H", "H", "H", "H", "H", "C", "C", "C", "C", "C", "C", "C", "C", "C", "C", "C", "C", "C", "C", "C", "C", "C", "C", "C", "C", "C", "C", "C", "C", "C", "C", "C", "C", "C", "C", "C", "C", "C", "C", "C", "C", "C", "C", "C", "C", "C", "C", "C", "C", "C", "C", "C", "C", "C", "C", "C", "C", "C", "C", "C", "C", "C", "C", "C", "C", "C", "C", "C", "C", "C", "C", "C", "C", "C", "C", "C", "C", "C", "C", "C", "C", "C", "C", "C", "C", "C", "C", "C", "C", "C", "C", "C", "C", "C", "C", "C", "C", "C", "C", "C", "C", "C", "C", "C", "C", "C", "C", "C", "C", "C", "C", "C", "C", "C", "C", "C", "C", "C", "C", "C", "C", "C", "C", "C", "C", "C", "C", "C", "C", "C", "C", "C", "C", "C", "C", "C", "C", "C", "C", "C", "C", "C", "C", "C", "C", "C", "C", "C", "C", "C", "C", "C", "C", "C", "C", "C", "C", "C", "C", "C", "C", "C", "C", "C", "C", "C", "C", "C", "C", "C", "C", "C", "C", "H", "H", "H", "H", "H", "H", "H", "H", "H", "H", "H", "H", "Sn", "Sn", "Au", "Au", "Au", "Au", "Au", "Au", "Au", "Au", "Au", "Au", "Sn", "Sn", "Au", "Au", "Au", "Au", "Au", "Au", "Au", "Au", "Au", "Au", "Sn", "Sn", "Au", "Au"], "cartesian_positions_angstrom": [[4.871, 1.543, -14.749], [2.292, 6.512, -14.507], [3.131, 3.711, -13.651], [0.117, 10.043, -12.936], [2.392, 1.022, -12.913], [0.17, 7.346, -12.63], [2.648, 8.788, -12.803], [0.487, 4.589, -12.31], [-0.149, 1.963, -11.91], [2.923, 5.938, -11.842], [2.514, 2.992, -9.084], [1.254, 8.584, -9.079], [3.776, 8.585, -9.077], [5.035, 6.547, -9.078], [1.254, 5.013, -9.078], [-0.002, 2.99, -9.079], [3.783, 5.014, -9.075], [2.512, 6.548, -9.066], [2.518, 10.117, -9.079], [5.032, 10.111, -9.083], [1.258, 1.467, -9.078], [3.778, 1.468, -9.079], [1.254, 7.995, -8.159], [2.517, 3.576, -8.162], [3.776, 7.995, -8.158], [5.033, 7.137, -8.158], [3.777, 4.427, -8.154], [1.256, 4.428, -8.156], [-0.0, 3.576, -8.158], [2.518, 0.025, -8.162], [2.514, 7.142, -8.149], [-0.003, 0.019, -8.164], [3.777, 0.876, -8.161], [1.256, 0.874, -8.161], [2.516, 2.669, -6.927], [1.258, 8.907, -6.927], [0.0, 2.667, -6.929], [5.034, 6.226, -6.926], [3.775, 5.342, -6.926], [1.257, 5.342, -6.927], [0.0, 9.791, -6.931], [3.778, 8.91, -6.928], [1.26, 1.783, -6.927], [3.775, 1.785, -6.929], [2.517, 9.793, -6.931], [2.516, 6.225, -6.922], [1.257, 4.451, -5.667], [3.778, 4.451, -5.665], [2.517, 3.559, -5.665], [1.258, 0.89, -5.665], [5.034, 10.68, -5.667], [-0.0, 3.556, -5.666], [2.517, 0.0, -5.666], [3.775, 0.891, -5.666], [-0.0, 7.123, -5.664], [1.258, 8.015, -5.664], [2.517, 7.123, -5.663], [3.777, 8.017, -5.665], [1.258, 5.339, -4.408], [3.776, 5.34, -4.406], [1.257, 1.778, -4.404], [5.032, 9.794, -4.406], [2.514, 9.794, -4.407], [2.516, 2.67, -4.406], [3.775, 1.777, -4.406], [-0.0, 6.232, -4.406], [-0.002, 2.67, -4.406], [3.773, 8.903, -4.404], [1.256, 8.903, -4.405], [2.516, 6.232, -4.404], [0.0, 7.121, -3.147], [3.777, 4.451, -3.147], [0.0, 0.0, -3.147], [3.777, 8.011, -3.147], [0.0, 3.561, -3.147], [3.777, 0.89, -3.147], [2.518, 7.121, -3.147], [1.259, 4.451, -3.147], [2.518, 0.0, -3.147], [1.259, 8.011, -3.147], [2.518, 3.561, -3.147], [1.259, 0.89, -3.147], [1.259, 8.902, -1.888], [0.0, 6.231, -1.888], [1.259, 1.78, -1.888], [0.0, 9.792, -1.888], [1.259, 5.341, -1.888], [0.0, 2.67, -1.888], [3.777, 8.902, -1.888], [2.518, 6.231, -1.888], [3.777, 1.78, -1.888], [2.518, 9.792, -1.888], [3.777, 5.341, -1.888], [2.518, 2.67, -1.888], [2.518, 0.0, -0.629], [1.259, 8.011, -0.629], [2.518, 3.561, -0.629], [1.259, 0.89, -0.629], [2.518, 7.121, -0.629], [1.259, 4.451, -0.629], [0.0, 0.0, -0.629], [3.777, 8.011, -0.629], [0.0, 3.561, -0.629], [3.777, 0.89, -0.629], [0.0, 7.121, -0.629], [3.777, 4.451, -0.629], [3.777, 1.78, 0.629], [2.518, 9.792, 0.629], [3.777, 5.341, 0.629], [2.518, 2.67, 0.629], [3.777, 8.902, 0.629], [2.518, 6.231, 0.629], [1.259, 1.78, 0.629], [0.0, 9.792, 0.629], [1.259, 5.341, 0.629], [0.0, 2.67, 0.629], [1.259, 8.902, 0.629], [0.0, 6.231, 0.629], [0.0, 3.561, 1.888], [3.777, 0.89, 1.888], [0.0, 7.121, 1.888], [3.777, 4.451, 1.888], [0.0, 0.0, 1.888], [3.777, 8.011, 1.888], [2.518, 3.561, 1.888], [1.259, 0.89, 1.888], [2.518, 7.121, 1.888], [1.259, 4.451, 1.888], [2.518, 0.0, 1.888], [1.259, 8.011, 1.888], [1.259, 5.341, 3.147], [0.0, 2.67, 3.147], [1.259, 8.902, 3.147], [0.0, 6.231, 3.147], [1.259, 1.78, 3.147], [0.0, 9.792, 3.147], [3.777, 5.341, 3.147], [2.518, 2.67, 3.147], [3.777, 8.902, 3.147], [2.518, 6.231, 3.147], [3.777, 1.78, 3.147], [2.518, 9.792, 3.147], [1.261, 0.892, 4.405], [5.034, 7.121, 4.406], [3.774, 8.012, 4.409], [2.516, 7.12, 4.405], [1.258, 8.014, 4.407], [1.258, 4.452, 4.406], [5.036, 3.559, 4.406], [2.519, -0.0, 4.407], [2.517, 3.558, 4.406], [3.777, 4.45, 4.402], [0.002, 0.001, 4.405], [3.777, 0.891, 4.406], [5.035, 6.23, 5.664], [1.259, 1.781, 5.667], [3.776, 8.9, 5.666], [1.258, 5.34, 5.664], [2.518, 6.23, 5.664], [3.777, 5.339, 5.662], [1.258, 8.902, 5.668], [5.034, 9.794, 5.666], [-0.0, 2.673, 5.662], [2.518, 9.793, 5.666], [3.778, 1.78, 5.666], [2.519, 2.673, 5.667], [2.515, 0.005, 6.929], [1.256, 0.887, 6.929], [0.003, 7.126, 6.923], [2.517, 7.124, 6.926], [1.26, 4.447, 6.925], [3.777, 8.006, 6.927], [-0.0, 3.565, 6.926], [2.518, 3.566, 6.926], [3.774, 0.887, 6.929], [5.033, 0.006, 6.926], [3.776, 4.446, 6.922], [1.261, 8.008, 6.926], [1.26, 5.356, 8.156], [2.515, 2.656, 8.161], [1.257, 1.801, 8.159], [-0.002, 2.656, 8.159], [3.777, 5.355, 8.154], [5.036, 6.208, 8.151], [2.518, 9.775, 8.161], [3.774, 1.801, 8.159], [3.774, 8.923, 8.156], [2.518, 6.21, 8.156], [5.032, 9.775, 8.157], [1.258, 8.922, 8.159], [1.263, 1.209, 9.076], [2.514, 3.242, 9.083], [0.001, 6.791, 9.074], [3.779, 4.763, 9.072], [1.261, 4.768, 9.077], [-0.002, 3.248, 9.076], [2.52, 6.8, 9.075], [2.514, 10.361, 9.082], [3.779, 8.339, 9.078], [3.772, 1.21, 9.077], [1.26, 8.337, 9.081], [-0.005, 10.365, 9.076], [2.56, 5.11, 11.888], [0.436, 1.144, 12.087], [-0.133, 3.742, 12.686], [2.796, 7.865, 12.807], [0.279, 9.159, 13.074], [2.97, 10.734, 12.872], [2.329, 2.821, 13.677], [0.235, 6.498, 12.596], [3.314, 5.605, 14.622], [0.84, 0.526, 14.856], [1.705, 8.028, 15.416], [4.496, 2.896, 15.477], [3.414, 10.362, 15.963], [0.85, 5.32, 15.861], [4.247, 7.531, 16.748], [1.989, 2.22, 16.75], [3.212, 4.714, 17.422], [0.84, 9.789, 17.516], [1.845, 7.078, 18.229], [4.482, 1.556, 18.021], [0.68, 4.187, 18.603], [3.325, 9.428, 18.954], [4.41, 6.585, 19.542], [1.923, 1.169, 19.436], [0.822, 8.932, 20.444], [3.326, 3.525, 20.113], [1.738, 5.787, 20.936], [4.44, 0.689, 20.76]]}}, {"contact_face": "(01-12)", "contact_strains_percent": [-1.8, -6.0], "area_angstrom2": 53.8, "formula": "C144H24Au32Sn8", "electron_barrier_eV": 4.95, "hole_barrier_eV": 0.34, "interface_energy_J_per_m2": -0.56, "k_mesh": [6, 4, 1], "largest_force_eV_per_angstrom": 0.257, "relaxation_settled": true, "thickest_mixed_layer_angstrom": 0.0, "contact_atoms": 40, "contact_atoms_over_3.6_angstrom_from_the_semiconductors": 40, "structure_from_the_learned_potential": {"lattice_angstrom": [[5.035, 0.0, 0.0], [0.0, 10.682, 0.0], [1.97, -1.468, 34.351]], "species": ["Au", "Au", "Au", "Au", "Au", "Au", "Au", "Au", "Au", "Au", "Sn", "Sn", "H", "H", "H", "H", "H", "H", "H", "H", "H", "H", "H", "H", "C", "C", "C", "C", "C", "C", "C", "C", "C", "C", "C", "C", "C", "C", "C", "C", "C", "C", "C", "C", "C", "C", "C", "C", "C", "C", "C", "C", "C", "C", "C", "C", "C", "C", "C", "C", "C", "C", "C", "C", "C", "C", "C", "C", "C", "C", "C", "C", "C", "C", "C", "C", "C", "C", "C", "C", "C", "C", "C", "C", "C", "C", "C", "C", "C", "C", "C", "C", "C", "C", "C", "C", "C", "C", "C", "C", "C", "C", "C", "C", "C", "C", "C", "C", "C", "C", "C", "C", "C", "C", "C", "C", "C", "C", "C", "C", "C", "C", "C", "C", "C", "C", "C", "C", "C", "C", "C", "C", "C", "C", "C", "C", "C", "C", "C", "C", "C", "C", "C", "C", "C", "C", "C", "C", "C", "C", "C", "C", "C", "C", "C", "C", "C", "C", "C", "C", "C", "C", "C", "C", "C", "C", "C", "C", "H", "H", "H", "H", "H", "H", "H", "H", "H", "H", "H", "H", "Sn", "Sn", "Au", "Au", "Au", "Au", "Au", "Au", "Au", "Au", "Au", "Au", "Sn", "Sn", "Au", "Au", "Au", "Au", "Au", "Au", "Au", "Au", "Au", "Au", "Sn", "Sn", "Au", "Au"], "cartesian_positions_angstrom": [[2.884, 3.523, -13.887], [3.148, 8.935, -13.93], [1.911, 6.332, -13.506], [1.878, 0.911, -13.676], [0.899, 9.166, -12.295], [1.309, 3.914, -11.566], [3.9, 5.227, -11.767], [3.833, 2.562, -11.373], [3.605, 10.547, -11.462], [3.586, 7.878, -11.28], [1.083, 6.705, -10.81], [1.144, 1.128, -10.968], [2.522, 3.235, -7.809], [2.523, 6.808, -7.805], [3.783, 1.197, -7.814], [2.53, 10.37, -7.812], [5.045, 6.81, -7.801], [5.043, 3.239, -7.812], [1.263, 4.763, -7.808], [3.784, 4.764, -7.808], [1.262, 1.192, -7.804], [1.268, 8.324, -7.804], [0.006, 10.368, -7.81], [3.779, 8.325, -7.813], [2.521, 6.21, -6.891], [1.262, 5.358, -6.891], [1.266, 8.92, -6.89], [0.003, 6.21, -6.888], [3.78, 5.357, -6.89], [1.262, 1.792, -6.892], [3.782, 1.792, -6.896], [2.525, 9.772, -6.897], [2.522, 2.643, -6.89], [5.04, 2.646, -6.894], [0.007, 9.772, -6.894], [3.783, 8.918, -6.895], [2.52, 3.561, -5.665], [2.521, 7.124, -5.664], [1.261, 4.445, -5.663], [5.037, 3.561, -5.667], [2.52, -0.001, -5.666], [1.263, 0.886, -5.661], [0.002, 7.123, -5.663], [3.778, 4.446, -5.662], [1.261, 8.007, -5.663], [3.78, 8.009, -5.664], [5.039, 0.002, -5.666], [3.778, 0.884, -5.665], [0.0, 6.232, -4.404], [2.518, 2.67, -4.405], [0.0, 2.672, -4.406], [2.52, 9.792, -4.405], [2.518, 6.233, -4.405], [1.26, 8.902, -4.406], [1.26, 5.341, -4.406], [5.037, 9.794, -4.406], [1.259, 1.78, -4.405], [3.777, 5.342, -4.405], [3.777, 1.78, -4.408], [3.779, 8.902, -4.406], [0.0, 7.121, -3.147], [3.777, 4.451, -3.147], [0.0, 0.0, -3.147], [3.777, 8.011, -3.147], [0.0, 3.561, -3.147], [3.777, 0.89, -3.147], [2.518, 7.121, -3.147], [1.259, 4.451, -3.147], [2.518, 0.0, -3.147], [1.259, 8.011, -3.147], [2.518, 3.561, -3.147], [1.259, 0.89, -3.147], [1.259, 8.902, -1.888], [0.0, 6.231, -1.888], [1.259, 1.78, -1.888], [0.0, 9.792, -1.888], [1.259, 5.341, -1.888], [0.0, 2.67, -1.888], [3.777, 8.902, -1.888], [2.518, 6.231, -1.888], [3.777, 1.78, -1.888], [2.518, 9.792, -1.888], [3.777, 5.341, -1.888], [2.518, 2.67, -1.888], [2.518, 0.0, -0.629], [1.259, 8.011, -0.629], [2.518, 3.561, -0.629], [1.259, 0.89, -0.629], [2.518, 7.121, -0.629], [1.259, 4.451, -0.629], [0.0, 0.0, -0.629], [3.777, 8.011, -0.629], [0.0, 3.561, -0.629], [3.777, 0.89, -0.629], [0.0, 7.121, -0.629], [3.777, 4.451, -0.629], [3.777, 1.78, 0.629], [2.518, 9.792, 0.629], [3.777, 5.341, 0.629], [2.518, 2.67, 0.629], [3.777, 8.902, 0.629], [2.518, 6.231, 0.629], [1.259, 1.78, 0.629], [0.0, 9.792, 0.629], [1.259, 5.341, 0.629], [0.0, 2.67, 0.629], [1.259, 8.902, 0.629], [0.0, 6.231, 0.629], [0.0, 3.561, 1.888], [3.777, 0.89, 1.888], [0.0, 7.121, 1.888], [3.777, 4.451, 1.888], [0.0, 0.0, 1.888], [3.777, 8.011, 1.888], [2.518, 3.561, 1.888], [1.259, 0.89, 1.888], [2.518, 7.121, 1.888], [1.259, 4.451, 1.888], [2.518, 0.0, 1.888], [1.259, 8.011, 1.888], [1.259, 5.341, 3.147], [0.0, 2.67, 3.147], [1.259, 8.902, 3.147], [0.0, 6.231, 3.147], [1.259, 1.78, 3.147], [0.0, 9.792, 3.147], [3.777, 5.341, 3.147], [2.518, 2.67, 3.147], [3.777, 8.902, 3.147], [2.518, 6.231, 3.147], [3.777, 1.78, 3.147], [2.518, 9.792, 3.147], [1.261, 8.016, 4.407], [1.259, 4.456, 4.407], [2.518, 0.002, 4.406], [2.518, 3.566, 4.403], [1.26, 0.894, 4.406], [3.777, 4.456, 4.407], [0.001, 7.126, 4.402], [3.777, 8.018, 4.409], [0.001, 0.002, 4.404], [0.0, 3.565, 4.404], [2.52, 7.124, 4.405], [3.777, 0.894, 4.406], [0.0, 6.233, 5.661], [2.519, 6.231, 5.664], [2.518, 9.791, 5.664], [2.518, 2.674, 5.663], [0.002, 9.793, 5.666], [1.26, 1.788, 5.661], [1.259, 5.348, 5.666], [1.26, 8.907, 5.666], [-0.001, 2.67, 5.661], [3.778, 5.348, 5.664], [3.778, 8.91, 5.668], [3.775, 1.786, 5.666], [-0.001, 7.143, 6.89], [2.518, 7.139, 6.896], [1.26, 7.992, 6.892], [2.517, 0.021, 6.892], [3.776, 7.994, 6.892], [2.516, 3.58, 6.896], [1.256, 0.871, 6.884], [-0.003, 0.017, 6.9], [-0.0, 3.581, 6.892], [3.775, 0.873, 6.892], [1.258, 4.434, 6.891], [3.776, 4.433, 6.889], [-0.001, 6.543, 7.803], [1.255, 8.585, 7.809], [-0.002, 10.102, 7.815], [2.516, 2.987, 7.815], [2.517, 6.542, 7.812], [2.519, 10.104, 7.807], [1.257, 1.47, 7.798], [3.781, 8.586, 7.811], [-0.0, 2.979, 7.803], [3.779, 5.026, 7.807], [1.26, 5.029, 7.807], [3.779, 1.467, 7.809], [0.556, 6.317, 10.83], [0.637, 1.211, 11.005], [3.06, 5.157, 11.33], [3.088, 2.487, 11.512], [3.325, 10.474, 11.45], [3.393, 7.806, 11.828], [0.805, 9.104, 11.586], [0.386, 3.857, 12.314], [1.363, 6.708, 13.53], [1.341, 1.45, 13.727], [2.608, 4.114, 13.976], [2.329, 9.516, 13.939], [4.006, 7.456, 14.879], [4.069, 2.166, 15.238], [4.883, 10.156, 15.201], [5.084, 4.854, 15.219], [2.373, 0.164, 16.47], [2.554, 5.512, 16.494], [1.467, 2.836, 16.67], [1.447, 8.085, 16.394], [3.97, 3.468, 17.985], [3.982, 8.721, 17.716], [4.888, 0.711, 17.941], [5.065, 6.049, 17.904], [1.552, 9.4, 19.146], [1.488, 4.106, 19.499], [2.366, 1.414, 19.205], [2.555, 6.716, 19.171]]}, "structure_relaxed_in_r2scan": {"lattice_angstrom": [[5.035, 0.0, 0.0], [0.0, 10.682, 0.0], [2.024, -1.85, 34.089]], "species": ["Au", "Au", "Au", "Au", "Au", "Au", "Au", "Au", "Au", "Au", "Sn", "Sn", "H", "H", "H", "H", "H", "H", "H", "H", "H", "H", "H", "H", "C", "C", "C", "C", "C", "C", "C", "C", "C", "C", "C", "C", "C", "C", "C", "C", "C", "C", "C", "C", "C", "C", "C", "C", "C", "C", "C", "C", "C", "C", "C", "C", "C", "C", "C", "C", "C", "C", "C", "C", "C", "C", "C", "C", "C", "C", "C", "C", "C", "C", "C", "C", "C", "C", "C", "C", "C", "C", "C", "C", "C", "C", "C", "C", "C", "C", "C", "C", "C", "C", "C", "C", "C", "C", "C", "C", "C", "C", "C", "C", "C", "C", "C", "C", "C", "C", "C", "C", "C", "C", "C", "C", "C", "C", "C", "C", "C", "C", "C", "C", "C", "C", "C", "C", "C", "C", "C", "C", "C", "C", "C", "C", "C", "C", "C", "C", "C", "C", "C", "C", "C", "C", "C", "C", "C", "C", "C", "C", "C", "C", "C", "C", "C", "C", "C", "C", "C", "C", "C", "C", "C", "C", "C", "C", "H", "H", "H", "H", "H", "H", "H", "H", "H", "H", "H", "H", "Sn", "Sn", "Au", "Au", "Au", "Au", "Au", "Au", "Au", "Au", "Au", "Au", "Sn", "Sn", "Au", "Au", "Au", "Au", "Au", "Au", "Au", "Au", "Au", "Au", "Sn", "Sn", "Au", "Au"], "cartesian_positions_angstrom": [[2.784, 3.426, -13.593], [3.225, 9.008, -13.668], [1.904, 6.359, -13.299], [1.727, 0.806, -13.784], [0.963, 9.14, -12.054], [1.382, 3.962, -11.185], [3.95, 5.201, -11.622], [3.931, 2.542, -11.05], [3.779, 10.536, -11.061], [3.599, 7.852, -11.06], [1.099, 6.715, -10.581], [1.343, 1.165, -11.065], [2.512, 3.243, -7.826], [2.529, 6.803, -7.813], [3.77, 1.21, -7.829], [2.515, 10.363, -7.821], [5.04, 6.807, -7.816], [5.03, 3.242, -7.823], [1.261, 4.77, -7.821], [3.783, 4.768, -7.822], [1.25, 1.209, -7.816], [1.254, 8.324, -7.825], [-0.005, 10.36, -7.819], [3.767, 8.33, -7.824], [2.522, 6.21, -6.897], [1.263, 5.358, -6.901], [1.255, 8.916, -6.905], [0.005, 6.209, -6.9], [3.78, 5.357, -6.902], [1.254, 1.802, -6.898], [3.771, 1.798, -6.907], [2.513, 9.772, -6.901], [2.513, 2.656, -6.906], [5.028, 2.655, -6.902], [-0.002, 9.77, -6.899], [3.771, 8.919, -6.903], [2.516, 3.563, -5.67], [2.518, 7.127, -5.671], [1.258, 4.451, -5.666], [5.034, 3.563, -5.668], [2.517, 0.003, -5.67], [1.257, 0.888, -5.671], [0.001, 7.122, -5.674], [3.775, 4.447, -5.668], [1.259, 8.009, -5.67], [3.78, 8.009, -5.67], [5.034, 0.001, -5.668], [3.776, 0.888, -5.673], [0.001, 6.234, -4.408], [2.516, 2.672, -4.41], [-0.003, 2.671, -4.409], [2.518, 9.794, -4.409], [2.52, 6.235, -4.408], [1.26, 8.901, -4.408], [1.26, 5.343, -4.405], [5.036, 9.791, -4.407], [1.257, 1.779, -4.409], [3.778, 5.341, -4.406], [3.774, 1.777, -4.41], [3.776, 8.901, -4.408], [0.0, 7.121, -3.147], [3.777, 4.451, -3.147], [0.0, 0.0, -3.147], [3.777, 8.011, -3.147], [0.0, 3.561, -3.147], [3.777, 0.89, -3.147], [2.518, 7.121, -3.147], [1.259, 4.451, -3.147], [2.518, 0.0, -3.147], [1.259, 8.011, -3.147], [2.518, 3.561, -3.147], [1.259, 0.89, -3.147], [1.259, 8.902, -1.888], [0.0, 6.231, -1.888], [1.259, 1.78, -1.888], [0.0, 9.792, -1.888], [1.259, 5.341, -1.888], [0.0, 2.67, -1.888], [3.777, 8.902, -1.888], [2.518, 6.231, -1.888], [3.777, 1.78, -1.888], [2.518, 9.792, -1.888], [3.777, 5.341, -1.888], [2.518, 2.67, -1.888], [2.518, 0.0, -0.629], [1.259, 8.011, -0.629], [2.518, 3.561, -0.629], [1.259, 0.89, -0.629], [2.518, 7.121, -0.629], [1.259, 4.451, -0.629], [0.0, 0.0, -0.629], [3.777, 8.011, -0.629], [0.0, 3.561, -0.629], [3.777, 0.89, -0.629], [0.0, 7.121, -0.629], [3.777, 4.451, -0.629], [3.777, 1.78, 0.629], [2.518, 9.792, 0.629], [3.777, 5.341, 0.629], [2.518, 2.67, 0.629], [3.777, 8.902, 0.629], [2.518, 6.231, 0.629], [1.259, 1.78, 0.629], [0.0, 9.792, 0.629], [1.259, 5.341, 0.629], [0.0, 2.67, 0.629], [1.259, 8.902, 0.629], [0.0, 6.231, 0.629], [0.0, 3.561, 1.888], [3.777, 0.89, 1.888], [0.0, 7.121, 1.888], [3.777, 4.451, 1.888], [0.0, 0.0, 1.888], [3.777, 8.011, 1.888], [2.518, 3.561, 1.888], [1.259, 0.89, 1.888], [2.518, 7.121, 1.888], [1.259, 4.451, 1.888], [2.518, 0.0, 1.888], [1.259, 8.011, 1.888], [1.259, 5.341, 3.147], [0.0, 2.67, 3.147], [1.259, 8.902, 3.147], [0.0, 6.231, 3.147], [1.259, 1.78, 3.147], [0.0, 9.792, 3.147], [3.777, 5.341, 3.147], [2.518, 2.67, 3.147], [3.777, 8.902, 3.147], [2.518, 6.231, 3.147], [3.777, 1.78, 3.147], [2.518, 9.792, 3.147], [1.26, 8.013, 4.406], [1.259, 4.451, 4.407], [2.517, -0.001, 4.411], [2.518, 3.558, 4.408], [1.258, 0.891, 4.408], [3.777, 4.451, 4.408], [0.001, 7.121, 4.406], [3.777, 8.013, 4.407], [0.0, -0.002, 4.411], [-0.0, 3.559, 4.409], [2.519, 7.12, 4.406], [3.776, 0.89, 4.408], [0.001, 6.227, 5.664], [2.519, 6.226, 5.666], [2.518, 9.791, 5.674], [2.518, 2.666, 5.669], [0.0, 9.79, 5.673], [1.259, 1.781, 5.671], [1.26, 5.34, 5.668], [1.26, 8.906, 5.668], [-0.001, 2.665, 5.67], [3.777, 5.341, 5.669], [3.776, 8.905, 5.668], [3.777, 1.781, 5.67], [0.001, 7.146, 6.888], [2.52, 7.144, 6.893], [1.261, 7.999, 6.902], [2.515, 0.027, 6.901], [3.778, 8.001, 6.903], [2.517, 3.576, 6.903], [1.256, 0.88, 6.908], [-0.003, 0.026, 6.9], [0.001, 3.575, 6.902], [3.774, 0.881, 6.909], [1.259, 4.43, 6.898], [3.777, 4.43, 6.9], [-0.002, 6.551, 7.805], [1.259, 8.588, 7.821], [-0.004, 10.12, 7.821], [2.516, 2.987, 7.824], [2.52, 6.553, 7.812], [2.516, 10.118, 7.82], [1.259, 1.476, 7.824], [3.779, 8.59, 7.823], [-0.001, 2.983, 7.82], [3.775, 5.022, 7.818], [1.263, 5.02, 7.818], [3.773, 1.47, 7.828], [0.608, 6.424, 10.659], [0.831, 1.306, 11.136], [3.107, 5.292, 11.174], [3.269, 2.609, 11.202], [3.431, 10.602, 11.158], [3.463, 7.943, 11.704], [0.891, 9.186, 11.274], [0.469, 4.012, 12.152], [1.397, 6.843, 13.383], [1.258, 1.689, 13.853], [2.686, 4.206, 13.811], [2.27, 9.738, 13.697], [3.951, 7.479, 14.586], [3.898, 2.278, 15.34], [4.782, 10.228, 14.997], [5.164, 4.903, 15.024], [2.263, 0.134, 16.369], [2.704, 5.552, 16.425], [1.362, 2.876, 16.744], [1.338, 8.043, 16.142], [3.88, 3.376, 18.043], [3.847, 8.547, 17.445], [4.788, 0.608, 17.806], [5.23, 5.88, 17.78], [1.34, 9.115, 18.851], [1.441, 3.898, 19.603], [2.286, 1.161, 19.192], [2.678, 6.491, 19.176]]}}], "notes_on_the_results": {"notes": ["at hole barriers under 0.59 eV the Fermi level is inside r²SCAN's own valence band, whose holes may hold the barrier up"]}, "run_times": ["structure search with the learned potential PET-MAD, 2 runs (208 to 230 atoms): 1,722 to 1,724 s each on 16 vCPUs (AMD EPYC).", "r²SCAN relaxation in our DFT code, 2 runs (208 to 230 atoms): 734 to 776 s each on 16 vCPUs (AMD EPYC).", "r²SCAN single point in our DFT code, 2 runs (208 to 230 atoms): 712 to 823 s each on 16 vCPUs (AMD EPYC)."]}